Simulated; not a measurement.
{"formula": "GdPtBi", "space_group": "F-43m", "property": "Bader charges", "method": {"name": "r²SCAN+rVV10, with Bader's analysis of the density", "program": "our DFT code", "known_error": "In our tests on over 100 crystals, our DFT code's and VASP's mean charges of an element differed by 0.01 e in the median, and by about 0.3 e at most, in perchlorates, where our DFT code's match a calculation with all the electrons."}, "notes": ["A Bader charge is not an oxidation state: in a salt it's usually smaller, and in an alloy it also counts how the atoms share the space.", "Our own script averages the atoms' charges, and gives any maximum of the density on a bond between two like atoms of a non-metal or metalloid to those atoms.", "Electrons between the atoms, as in an electride, count as an atom's unless the density has a maximum there.", "The values leave out spin–orbit coupling."], "caution": "The crystal's structure or ground state is in some doubt; see the notes after the results.", "values": {"mean_charges_e": {"Gd": 1.61, "Pt": -1.43, "Bi": -0.18}, "mean_basin_volumes_Å3": {"Gd": 18.2, "Pt": 27.0, "Bi": 30.4}}, "structure": {"cell": {"a": 6.711}, "sites": [["Gd", "4a", 0, 0, 0], ["Pt", "4c", 0.25, 0.25, 0.25], ["Bi", "4b", 0.5, 0.5, 0.5]], "relaxed_in": "r²SCAN+rVV10", "starting_structure": "a calculated one from the Materials Project"}, "ground_state": {"method": "r²SCAN+rVV10", "program": "our DFT code", "energy_above_hull_meV_per_atom": 0, "magnetic_order": "antiferromagnetic"}, "notes_on_the_results": {"notes": ["The remaining notes are on the crystal's structure and ground state.", "The ground state's bands, in r²SCAN+rVV10, touch or overlap only slightly, and that functional can close a real gap.", "r²SCAN+rVV10 can choose the wrong magnetic order in a metal."]}, "run_times": {"this_property": ["Our DFT code, r²SCAN+rVV10 single point with Bader charges (6 atoms, 1,372 k-points, spin-polarised): 39 s on 16 vCPUs (AMD EPYC)."]}}